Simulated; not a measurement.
{"formula": "Ag4MnTe4", "space_group": "I-42m", "property": "lattice thermal conductivity", "of": {"temperature_K": 300}, "method": {"name": "the phonons' Boltzmann equation with three-phonon, four-phonon and isotope scattering but none by electrons or spins, and wave-like tunnelling between branches, on forces from r²SCAN+rVV10", "program": "The DFT code, phono3py 4.13 and FourPhonon 1.3, with our own scripts for the force constants", "known_error": "In our tests near 300 K, some in PBEsol, crystals that were too anharmonic for this method or had imaginary modes came out at 0.3 to 4 times the measured value."}, "notes": ["The crystal is taken as perfectly ordered, and any mixing of its elements on one kind of site, as in a solid solution, would usually lower the conductivity, and greatly if their masses differ widely.", "An element's sites are numbered in the order in which the structure lists them.", "The supercells' electrons are smeared by 0.2 eV, which weakens any anomaly that comes from the Fermi surface.", "Wavevectors q are in the reciprocal axes of the conventional cell.", "The values leave out spin–orbit coupling.", "The remaining notes are on the crystal's structure and ground state.", "r²SCAN+rVV10 can give a metal moments that are too large, or that the real one lacks, and can choose the wrong order."], "caution": "Some of these results are doubtful; see the notes after them.", "structure": {"cell": {"a": 6.289, "c": 12.904}, "sites": [["Ag", "4c", 0, 0.5, 0], ["Ag", "4e", 0, 0, 0.2416], ["Mn", "2a", 0, 0, 0], ["Te", "8i", 0.2543, 0.2543, 0.1244]], "relaxed_in": "r²SCAN+rVV10", "starting_structure": "a calculated one from the Alexandria database"}, "values": {"conductivity_W_per_m_K": null}, "ground_state": {"method": "r²SCAN+rVV10", "program": "dft", "energy_above_hull_meV_per_atom": 108, "magnetic_order": "antiferromagnetic", "kind_of_order_is_decided_in_this_method": false}, "notes_on_the_results": {"notes": ["The conductivity isn't settled, since in displacements as large as thermal motion's at 300 K the cubic forces are 31.1% of the harmonic ones, and we trust force constants of the lattice at rest only up to 30%. Its phonons' widths are on average 7.3% of their frequencies. The fitted force constants give no imaginary phonon.", "The solution itself came to 0.50 W/(m K), as a mean over directions. That and the figures below may be far off, and count as no values. In our tests, crystals that were too anharmonic mostly came out at 0.4 to 0.9 times their measured conductivities, but CuI at 4 times. The force constants were fitted to the forces in 66 randomly displaced supercells, without the long-range forces of Born charges, which need a gap.", "By direction, the solution came to 0.49 W/(m K) in the plane of a and b, and 0.51 along c.", "The forces are those of the antiferromagnetic state that was calculated, at 0 K. Its spins then have less symmetry than the crystal, so the fit averages the force constants over their domains, and misses the harmonic forces by 1.2%. Heat that the spins carry is left out, and so is their scattering of phonons. That scattering would lower the lattice's part, above all where the spins are disordered. In r²SCAN+rVV10 the crystal has no gap, or one of under 0.1 eV. Heat that electrons carry, which is most of a good metal's, is left out, and so is their scattering of phonons. In our test, InAs, InSb and black phosphorus, whose calculated gaps are under 0.1 eV, came within 13% of their measured conductivities. Cu, TiC and θ-TaN came within 15% of the lattice's part in published calculations that have that scattering, but W was 4 times as high. Al was about 2 to 3.5 times as high as published even without it. TiN, HfN, TaC and NbC, which were checked for their high values, were 4 to 9 times as high as published lattice parts.", "The heat capacity is 1.43 MJ/(m³ K). In displacements as large as classical thermal motion's, the cubic forces are 31% of the harmonic ones. The strongest bonds set that figure, which says little of a loosely held atom. Over all the modes, most of which carry little heat, the phonons' widths are on average 7.3% of their frequencies, and would be 4.4% without four-phonon scattering. Four-phonon collisions make 37% of the scattering of those that carry the heat.", "Half of the heat is carried by phonons below 19 cm⁻¹, and nine tenths below 75, in a spectrum that reaches 172 and whose widest gap runs from 152 to 164. Half is carried by free paths of over 18 nm, in modes that hold 0.53% of the heat capacity. Half is carried by phonons that are faster than 1.1 km/s, and half by those that live longer than 13 ps. These medians follow whichever modes still carry the heat, so more scattering can raise them.", "By frequency, in steps of 10 cm⁻¹ from zero, the shares of the heat are 17, 39, 18, 7, 2, 2, 3, 2 and 5%, with 4% above 90. By branch, counted from the lowest at each wavevector, the first 6 carry 20, 26, 27, 2, 4 and 2%, and the other 21 together 20%.", "These are the 8 modes with the largest shares of the heat on this mesh of 1,210 wavevectors, each with its number of equivalent wavevectors, its frequency, speed and lifetime, and their joint share: branch 3 at q = (1/11, 0, 0), ×4, 13 cm⁻¹, 2.7 km/s, 42 ps, 7.8%; branch 3 at q = (1/11, 0, 1/5), ×8, 21 cm⁻¹, 2.8 km/s, 16 ps, 5.3%; branch 3 at q = (0, 0, 1/5), ×2, 15 cm⁻¹, 2.9 km/s, 31 ps, 3.7%; branch 3 at q = (1/11, 1/11, 0), ×4, 19 cm⁻¹, 2.8 km/s, 21 ps, 3.5%; branch 3 at q = (1/11, 1/11, 1/5), ×8, 25 cm⁻¹, 2.6 km/s, 10 ps, 2.8%; branch 2 at q = (1/11, 0, 0), ×4, 6 cm⁻¹, 1.2 km/s, 77 ps, 2.6%; branch 2 at q = (1/11, 0, 1/5), ×8, 9 cm⁻¹, 1.2 km/s, 38 ps, 2.5%; branch 1 at q = (1/11, 0, 0), ×4, 6 cm⁻¹, 1.2 km/s, 72 ps, 2.5%. The modes nearest Γ also stand for the longer waves that the mesh misses, so their shares, and those of the lowest frequencies, depend on the mesh. The four-phonon rates are sampled at random, so the lifetime and share of a mode that is scattered mostly that way can be far off.", "It would be 56% higher without four-phonon scattering, the same with one isotope of each element, and the same by relaxation times, which treat every collision as resisting the flow. Tunnelling between modes gives 23% of it, or 0.12 W/(m K), which is left out of the shares of the heat above. Our own correction for the longest sound waves, which phono3py's mesh samples poorly, gives 12% of the conductivity. In grains of 100 nm, whose walls scatter every phonon, it is 0.41 W/(m K), or 82% as much. That includes 0.12 W/(m K) of tunnelling, which was calculated again with the walls' scattering added to the modes' widths. Of the heat in those grains, tunnelling aside, half is carried below 21 cm⁻¹ and nine tenths below 82, and the lowest three branches carry 64%. Tunnelling isn't calculated again for the mean values without four-phonon scattering and with one isotope of each element, but is held at 0.12 W/(m K).", "By the fitted force constants, the lowest optical mode at Γ is 28 cm⁻¹, moving the atoms mostly perpendicular to c, with 54% of its kinetic energy on Ag (28% on Ag1 and 26% on Ag2) and 46% on Te; and the lowest mode of the waves that double the cell, at q = (1/2, 1/2, 0), is 18 cm⁻¹, moving the atoms mostly perpendicular to c, with 51% of its kinetic energy on Te and 49% on Ag (49% on Ag1). Under 40 cm⁻¹ the fit can be off by tens of cm⁻¹, and can hide a weak instability. A mode can be low because its atoms are heavy, so these shares needn't show which atom is held most loosely.", "At 300 K its phonons are strongly damped. Heat then also shifts their frequencies, which is left out, and can change the value by a third or more.", "A separate calculation of its harmonic spectrum, by frozen waves, found no imaginary mode at its own wavevectors.", "The remaining notes are on the crystal's structure and ground state.", "The magnetic order is undecided, since the lowest states are too close to rank with confidence.", "In its magnetic order, a distortion strains the crystal by up to 0.3% and shifts atoms by up to 0.03 Å, which is averaged out in the structure that is given."]}, "run_times": {"this_property": ["Drawing of randomly displaced supercells: 1 s on 4 vCPUs (Intel Xeon).", "r²SCAN+rVV10 single point, 70 runs (spin-polarised): from 61 s (54 atoms, 12 k-points) to 8.2 min (90 atoms, 16 k-points) on 16 vCPUs, summing to 3.0 h.", "phono3py and FourPhonon, phonon Boltzmann transport with three-phonon scattering and randomly sampled four-phonon processes, after a fit of force constants to given forces (9 atoms, 1,210 three-phonon q-points): 3.8 min on 16 vCPUs (Intel Xeon).", "Together these used 49 vCPU-hours."]}}